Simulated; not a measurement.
{"formula": "Y3Rh2Ge2", "space_group": "Pbcm", "property": "relaxed structure and formation energy", "method": {"name": "r²SCAN", "program": "dft", "known_error": "On alloys and other crystals with few anions or none in our tests, it missed measured formation enthalpies by 0.05 eV per atom and volumes by 1.5% on average. Its competing phases and elements may have used any of our builds. Put on one zero, their energies agreed within 0.13 meV per atom in nine of ten, but about one magnetic run in fifty ended in another state."}, "notes": ["A learned potential took the relaxation's first steps, and DFT finished it. No distortion of lower symmetry was looked for, except any that an order of spins or orbitals brings, so the crystal may be unstable against one.", "The hull is built from a list of measured and predicted phases of these elements, in the same method. Most of those were relaxed by a learned potential and then loosely by DFT, which in a few left the potential's cell as it was.", "In our tests the cohesive energies of 22 transition metals missed by 0.4 eV per atom on average, and a compound carries its elements' errors in proportion.", "The states at the Fermi level are averaged over about 0.1 eV.", "A label such as Y1 counts that element's sites, in the structure's order.", "The formation energy is relative to hcp Y (ferromagnetic in r²SCAN, unlike the real metal; the moments lower that metal by about 40 meV per Y atom), fcc Rh and diamond Ge.", "Our list of phases has no other structure of this formula, so none was compared.", "The relaxed crystal is itself among the listed phases, one from the Materials Project."], "structure": {"cell": {"a": 5.559, "b": 7.819, "c": 13.243}, "sites": [["Y", "4d", 0.1297, 0.2386, 0.25], ["Y", "8e", 0.3547, 0.6028, 0.1007], ["Rh", "8e", 0.1299, 0.5406, 0.5917], ["Ge", "4c", 0.1534, 0.25, 0], ["Ge", "4d", 0.3686, 0.887, 0.25]], "relaxed_in": "r²SCAN", "before_relaxation": {"source": "a calculated one from the Materials Project", "space_group": "Pbcm", "cell": {"a": 5.573, "b": 7.797, "c": 13.252}, "sites": [["Y", "4d", 0.1294, 0.2389, 0.25], ["Y", "8e", 0.3557, 0.6029, 0.1007], ["Rh", "8e", 0.1284, 0.5411, 0.5917], ["Ge", "4c", 0.1556, 0.25, 0], ["Ge", "4d", 0.3679, 0.8868, 0.25]]}}, "values": {"formation_energy_eV_per_atom": -0.998, "energy_above_hull_meV_per_atom": 7, "cohesive_energy_eV_per_atom": 5.43, "band_gap_eV": 0.0, "states_at_fermi_level_per_eV_per_atom": 0.58, "unenhanced_sommerfeld_coefficient_mJ_per_K2_per_mol_of_atoms": 1.37, "density_g_per_cm3": 7.13, "volume_Å3_per_atom": 20.56, "magnetic_order": "none", "dimensions_of_bonding": 3, "is_polar": false, "nearest_neighbours_Å": {"Rh–Ge": 2.54, "Y–Rh": 2.88, "Y–Ge": 2.98}, "neighbours": {"Y1": "5 Ge at 3.00 to 3.31 Å, 4 Rh (2 at 3.03 and 2 at 3.08 Å) and 6 Y (2 at 3.51, 2 at 3.64 and 2 at 3.69 Å)", "Y2": "4 Rh at 2.88 to 3.08 Å, 5 Ge at 2.98 to 3.33 Å and 5 Y at 3.51 to 3.69 Å", "Rh": "3 Ge (1 at 2.54 and 2 at 2.58 Å), 6 Y at 2.88 to 3.08 Å and 1 Rh at 2.90 Å", "Ge1": "4 Rh at 2.58 Å and 8 Y at 3.25 to 3.33 Å [distorted icosahedron]", "Ge2": "2 Rh at 2.54 Å (111° apart) and 7 Y at 2.98 to 3.05 Å"}, "lowest_mixture_of_other_formulas": [{"formula": "Y4Rh4Ge3", "space_group": "C2/c", "share_of_atoms": 0.655, "formation_energy_eV_per_atom": -1.022, "structure_is_by_analogy": true}, {"formula": "Y4Ge3", "space_group": "I-43d", "share_of_atoms": 0.25, "formation_energy_eV_per_atom": -1.013, "structure_is_by_analogy": true}, {"formula": "YRh", "space_group": "Pm-3m", "share_of_atoms": 0.095, "formation_energy_eV_per_atom": -0.874, "structure_is_from": "the Materials Project"}], "energy_above_that_mixture_meV_per_atom": 7}, "notes_on_the_results": {"notes": ["No lower state came from starting with parallel or opposed spins."]}, "run_times": {"relaxation_and_ground_state": ["The learned potential PET-MAD, first guess at the structure, which DFT may not use (28 atoms): 10 s on 4 vCPUs (AMD EPYC).", "r²SCAN single point (28 atoms, 16 k-points, spin-polarised): 2.0 min on 4 vCPUs (Intel Xeon).", "r²SCAN single point, 13 runs: from 13 s (28 atoms, 60 k-points, light settings) to 3.4 min (56 atoms, 32 k-points, spin-polarised, light settings) on 16 vCPUs (Intel Xeon), summing to 16 min.", "r²SCAN relaxation (28 atoms, 105 k-points, 6 steps): 61 s on 16 vCPUs (Intel Xeon).", "r²SCAN single point with band energies (28 atoms, 105 k-points, bands at 107 k-points): 1.8 min on 16 vCPUs (Intel Xeon).", "Together these used 5.1 vCPU-hours."]}}